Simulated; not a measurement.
{"formula": "V6NiPt", "space_group": "Pm-3", "property": "relaxed structure and formation energy", "method": {"name": "r²SCAN", "program": "dft", "known_error": "On magnetic metals in our tests, it missed measured formation enthalpies by 0.08 eV per atom and volumes by 2% on average. Its competing phases and elements may have used one too. Put on one zero, their energies agreed within 0.13 meV per atom in nine of ten, but about one magnetic run in fifty ended in another state."}, "notes": ["A learned potential took the relaxation's first steps, and DFT finished it. No distortion of lower symmetry was looked for, except any that an order of spins or orbitals brings, so the crystal may be unstable against one.", "The values with spin–orbit coupling rest on a further run, with no atom moved and the spins started along c. All the others leave it out.", "The hull is built from a list of measured and predicted phases of these elements, in the same method. Most of those were relaxed by a learned potential and then loosely by DFT, which in a few left the potential's cell as it was.", "In our tests the cohesive energies of 22 transition metals missed by 0.4 eV per atom on average, and a compound carries its elements' errors in proportion.", "The states at the Fermi level are averaged over about 0.1 eV.", "The formation energy is relative to bcc V, ferromagnetic fcc Ni and fcc Pt.", "Our list of phases has no other structure of this formula, so none was compared."], "caution": "Some of these results are doubtful; see the notes after them.", "structure": {"cell": {"a": 4.722}, "sites": [["V", "6f", 0.245, 0, 0.5], ["Ni", "1a", 0, 0, 0], ["Pt", "1b", 0.5, 0.5, 0.5]], "relaxed_in": "r²SCAN", "before_relaxation": {"source": "a calculated one from the Open Quantum Materials Database", "space_group": "Pm-3", "cell": {"a": 4.724}, "sites": [["V", "6f", 0.2437, 0, 0.5], ["Ni", "1a", 0, 0, 0], ["Pt", "1b", 0.5, 0.5, 0.5]]}}, "values": {"formation_energy_eV_per_atom": -0.321, "energy_above_hull_meV_per_atom": 21, "cohesive_energy_eV_per_atom": 5.12, "band_gap_eV": 0.0, "states_at_fermi_level_per_eV_per_atom": 1.08, "unenhanced_sommerfeld_coefficient_mJ_per_K2_per_mol_of_atoms": 2.54, "density_g_per_cm3": 8.82, "volume_Å3_per_atom": 13.16, "magnetic_order": "antiferromagnetic", "kind_of_order_is_decided_in_this_method": true, "net_moment_μB_per_formula_unit": 0.0, "formation_energy_with_spin_orbit_eV_per_atom": -0.328, "band_gap_with_spin_orbit_eV": 0.0, "states_at_fermi_level_with_spin_orbit_per_eV_per_atom": 1.09, "dimensions_of_bonding": 3, "is_polar": false, "nearest_neighbours_Å": {"V–V": 2.31, "V–Ni": 2.63, "V–Pt": 2.65}, "neighbours": {"V": "10 V (1 at 2.31, 1 at 2.41 and 8 at 2.89 Å), 2 Ni at 2.63 Å and 2 Pt at 2.65 Å", "Ni": "12 V at 2.63 Å [icosahedron]", "Pt": "12 V at 2.65 Å [icosahedron]"}, "lowest_mixture_of_other_formulas": [{"formula": "V13Pt3", "space_group": "Fm-3", "share_of_atoms": 0.667, "formation_energy_eV_per_atom": -0.419, "structure_is_from": "our own calculations"}, {"formula": "V3Ni2", "space_group": "P2/m", "share_of_atoms": 0.278, "formation_energy_eV_per_atom": -0.192, "structure_is_from": "the Materials Project"}, {"formula": "V3Ni", "space_group": "Pm-3n", "share_of_atoms": 0.056, "formation_energy_eV_per_atom": -0.17, "structure_is_from": "the Materials Project"}], "energy_above_that_mixture_meV_per_atom": 21}, "notes_on_the_results": {"notes": ["The relaxed crystal is itself among the listed phases, one from OQMD.", "DFT often gives a metal weak moments that the real one lacks, so this one's may not be real."]}, "run_times": {"relaxation_and_ground_state": ["The learned potential PET-OMat, first guess at the structure, which DFT may not use (8 atoms): 9 s on 4 vCPUs (AMD EPYC).", "r²SCAN single point, 11 runs (8 atoms): from 7 s (432 k-points, light settings) to 44 s (432 k-points, spin-polarised, light settings) on 4 vCPUs (AMD EPYC), summing to 4.7 min.", "r²SCAN single point, 5 runs (spin-polarised): from 12 s (8 atoms, 432 k-points, light settings) to 42 s (8 atoms, 896 k-points) on 16 vCPUs (AMD EPYC), summing to 1.9 min.", "r²SCAN relaxation, 2 runs (8 atoms, 432 k-points, spin-polarised, 5 steps): 13 to 43 s each on 16 vCPUs (AMD EPYC).", "r²SCAN single point (16 atoms, 6×6×6 k-mesh, spin-polarised, light settings): 2.7 min on 16 vCPUs (AMD EPYC).", "r²SCAN single point with band energies (8 atoms, 896 k-points, bands at 570 k-points, spin-polarised): 74 s on 16 vCPUs (AMD EPYC).", "r²SCAN single point with density of states (8 atoms, 192 k-points, 1,536-point k-mesh for the density of states, spin-polarised): 28 s on 16 vCPUs (AMD EPYC).", "r²SCAN+SOC single point with density of states (8 atoms, 192 k-points, 1,536-point k-mesh for the density of states): 6.8 min on 16 vCPUs (AMD EPYC).", "Together these used 4.1 vCPU-hours."]}}